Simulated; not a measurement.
{"series": "Loss of NEt2 from M(NtBu)(NEt2)3 as a radical, in the gas", "what_changes": "the central atom, M", "about": "These values are gathered from the members' own records, and the series may have further members that aren't given here. A pair of members is compared in the methods that have both. The methods disagree on it if two put it in opposite orders, each by more than any stated margin, and it's otherwise too close to tell if one is within that margin. Signs are counted likewise. A percentage is null where the mean size is within the margin. Agreement between methods doesn't show that they're right.", "quantities": [{"quantity": "the reaction's enthalpy at 298 K, in kJ/mol", "methods_and_checks": ["Single points, in Gaussian bases, on PBE0-D3(BJ) structures, with shared vibrational and spin–orbit terms. CCSD(T) is in a triple-zeta basis, with MP2's correction to quadruple zeta. A member may never have been made. The check that follows covers only the members that are marked as within it. On 30 measured transition metals' bond enthalpies (nearly all to F, Cl or methyl, and none of them to Zr or Hf), ωB97M-V is off by a mean of 18 kJ/mol (4.8%), and passes the marks that were set beforehand."], "members": [{"member": "V(NtBu)(NEt2)3", "note": "The reaction energy by ωB97M(2) lies 40 kJ/mol outside the range of ωB97M-V, PBE0-D3(BJ) and r²SCAN-D4. Either side may be wrong, as where one determinant describes a species badly.", "ωB97M-V": 264.9, "PBE0-D3(BJ)": 265.6, "r²SCAN-D4": 280.6, "ωB97M(2)": 321.1}, {"member": "Nb(NtBu)(NEt2)3", "ωB97M-V": 344.3, "PBE0-D3(BJ)": 336.4, "r²SCAN-D4": 322.4, "ωB97M(2)": 353.9}, {"member": "Ta(NtBu)(NEt2)3", "ωB97M-V": 377.8, "PBE0-D3(BJ)": 366.9, "r²SCAN-D4": 350.8, "ωB97M(2)": 386.5}], "agreement": {"margin": 4.0, "all methods": {"on_each_member's_sign": {"agree": 3, "disagree": 0}, "on_each_pair's_order": {"agree": 3, "disagree": 0}}, "PBE0-D3(BJ) against ωB97M-V": {"on_each_member's_sign": {"agree": 3, "disagree": 0}, "on_each_pair's_order": {"agree": 3, "disagree": 0}, "mean_difference": -6.03, "mean_absolute_difference_as_percent_of_the_mean_size": 2.0, "mean_absolute_difference_in_changes_between_members_as_percent_of_their_mean_size": 10.3}, "r²SCAN-D4 against ωB97M-V": {"on_each_member's_sign": {"agree": 3, "disagree": 0}, "on_each_pair's_order": {"agree": 3, "disagree": 0}, "mean_difference": -11.1, "mean_absolute_difference_as_percent_of_the_mean_size": 6.5, "mean_absolute_difference_in_changes_between_members_as_percent_of_their_mean_size": 37.8}, "ωB97M(2) against ωB97M-V": {"on_each_member's_sign": {"agree": 3, "disagree": 0}, "on_each_pair's_order": {"agree": 3, "disagree": 0}, "mean_difference": 24.8, "mean_absolute_difference_as_percent_of_the_mean_size": 7.5, "mean_absolute_difference_in_changes_between_members_as_percent_of_their_mean_size": 42.1}}}, {"quantity": "the length of the bond that breaks, in Å", "methods_and_checks": ["Relaxed in PBE0-D3(BJ), in the DFT code. On 33 measured gas-phase bond lengths, PBE0-D3(BJ) is off by a mean of 0.009 Å (0.5%), and passes the marks that were set beforehand."], "members": [{"member": "V(NtBu)(NEt2)3", "PBE0-D3(BJ)": 1.875}, {"member": "Nb(NtBu)(NEt2)3", "PBE0-D3(BJ)": 2.01}, {"member": "Ta(NtBu)(NEt2)3", "PBE0-D3(BJ)": 2.004}]}]}